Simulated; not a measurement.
{"material": "amorphous SiO₂/largely crystalline HfO₂ with an oxide layer of 75% Al and 25% Li", "family": "dipole layers between amorphous silica and largely crystalline hafnia", "design": {"dopant": "Al", "codopant": "Li", "share": 25}, "added_cations_1e14_per_cm2": {"Al": 5.44, "Li": 1.81}, "method": "Learned potentials made this structure. NEP89 quenched the two films, and PET-MAD relaxed them, and then, with every mass set to 25 u, melted the middle of the stack at 5000 K, held it at 3200 K for 4.5 ps, cooled it to 1400 K in 9 ps and then to 100 K, and relaxed it. r²SCAN at 500 eV (PAW, Γ point, dipole correction) then relaxed it for up to 12 steps, towards 0.12 eV/Å. Atoms tagged 0 stayed where the potentials put them, and those tagged 2 moved as one body. The undoped stacks' and crystalline oxides' values were calculated beforehand in the DFT code, with the same PAW files. A threshold shift is the vacuum step of a blank, which is the same stack with a layer of HfO₂, less this stack's.", "check_against_measurements": "This method missed its check: for six elements, differences between mean shifts were 0.32 V off, where 0.25 was allowed and predicting no change gives 0.44. That supports a large change's direction, and not its size. The other quantities are unchecked. Measured with Al alone, in other stacks: +40 mV for each 10¹⁴/cm² (Suarez-Segovia et al., IEEE Electron Device Letters), and +0.12 V for 0.56 nm of its oxide (Zheng et al., IEEE Transactions on Electron Devices, 2022). No measured shift was compared for Li.", "limits": "There is no silicon channel, gate metal or fixed charge, and the layer was put at the interface by hand. The potentials have no explicit long-range electrostatics. PET-MAD's energies favour large dipoles more than r²SCAN's do, so it probably exaggerates differences between layers. The slab's free faces can set its gap. The melt's height is fixed by an assumed volume for each oxide, which the added thickness mostly repeats.", "note": "This is one small glass. Its step scatters from glass to glass by 0.6 to 1.2 V, depending on the layer, so only the mean of many is a prediction. A state's shares are as the DFT code divides it among the atoms, and another division would give other shares.", "zero_of_the_shifts": "The blank only adds HfO₂ to HfO₂, which should shift nothing, yet its vacuum step lies 0.26 ± 0.05 V from that of the stack with no layer, for an unknown cause. So the zero of these shifts is unsure by about that much, and those from the blank were mostly more negative than the measured ones.", "threshold_shift_of_all_cells_V": {"mean": -0.305, "standard_error": 0.081, "cells": 128, "mean_from_the_stack_with_no_layer": -0.041}, "r2SCAN": {"vacuum_step_hafnia_less_silica_eV": -0.346, "slab_gap_eV": 3.629, "highest_filled_state_shares": {"O": 0.94, "Si": 0.0, "Hf": 0.02, "Al": 0.02, "Li": 0.01}, "lowest_empty_state_shares": {"O": 0.4, "Si": 0.06, "Hf": 0.53, "Al": 0.02, "Li": 0.0}, "threshold_shift_V": -1.071, "largest_force_left_eV_per_angstrom": 0.114, "dopants": {"Al": {"effective_coordination_number": 4.16, "oxygen_bond_angstrom": 1.795, "share_of_its_oxygens_on_Si": 0.5, "share_of_its_oxygens_on_Hf": 0.59}, "Li": {"effective_coordination_number": 3.43, "oxygen_bond_angstrom": 1.983, "share_of_its_oxygens_on_Si": 0.71, "share_of_its_oxygens_on_Hf": 0.29}}, "Si_O_Si_bridges": 40, "oxygens_on_one_Si": 16, "O_O_bonds": 0}, "structure_from_the_learned_potentials": {"cell_angstrom": [10.5, 10.5, 28.0], "elements": "O O O O O O Si O O O O O Si Si O O Si O O Si O O Si Si O O O Si O Si Si O O O O O Si O O O Si O O Si Si Si O Si Si Si Si Si O O Si Si O O O O O Si O O Si O O O O O O O Hf O Hf Hf O Hf Hf Hf O Hf O O O O O O O Hf Hf O Hf Hf O O O O Hf O O O Hf O O O O Hf O O O O O Hf O O O Hf Hf Hf O Hf O O O Hf Hf O O O O O O O O O O Hf Hf O O O Hf O Al O Al O Li Al O Li Al O Al O O O O O O Al", "tags": "110111010000111101000011111101010110011010100010111110011111100110000001211121212222122121212111212211212112111221112111122221221122122221211122111111111111111111", "positions_angstrom": [[8.76, 4.717, 12.354], [2.227, 0.905, 12.905], [5.738, 10.232, 6.147], [3.46, 5.484, 12.837], [0.219, 2.379, 17.068], [3.936, 0.251, 10.578], [6.43, 6.566, 7.376], [10.137, 7.177, 11.742], [1.25, 0.537, 7.26], [0.655, 1.933, 5.14], [3.642, 8.702, 6.585], [6.142, 5.999, 8.897], [3.199, 2.232, 12.984], [4.927, 6.444, 9.857], [10.044, 1.379, 8.968], [5.32, 9.584, 12.462], [0.728, 7.141, 7.776], [6.474, 0.912, 10.852], [9.621, 7.134, 5.23], [8.644, 1.46, 8.115], [10.139, 5.967, 7.534], [3.02, 0.403, 5.467], [2.992, 4.776, 11.478], [9.05, 2.092, 14.368], [5.957, 7.174, 13.765], [6.775, 3.502, 11.05], [7.981, 8.585, 12.194], [0.074, 3.774, 16.218], [0.461, 9.756, 5.035], [6.339, 5.766, 14.396], [0.999, 1.764, 8.297], [4.052, 5.157, 10.302], [2.16, 6.698, 7.124], [0.925, 7.378, 9.385], [4.934, 2.418, 9.425], [4.944, 6.432, 6.661], [1.363, 0.512, 5.644], [7.599, 2.41, 8.902], [0.027, 9.75, 12.418], [7.773, 0.113, 7.888], [3.775, 1.285, 9.308], [8.379, 9.39, 5.718], [3.2, 3.035, 14.342], [7.14, 9.61, 6.775], [4.124, 10.233, 6.525], [3.674, 7.267, 7.296], [8.605, 1.162, 15.553], [10.28, 2.947, 6.125], [1.065, 6.92, 10.928], [9.512, 8.486, 12.593], [0.848, 0.239, 13.443], [6.458, 2.322, 10.019], [1.494, 5.344, 11.032], [0.056, 8.493, 7.181], [9.87, 8.713, 5.728], [5.16, 0.437, 11.681], [10.37, 1.49, 13.667], [2.224, 7.716, 11.77], [2.875, 3.176, 11.696], [0.608, 7.388, 16.776], [0.976, 6.359, 14.036], [9.252, 5.818, 6.178], [8.962, 2.128, 6.663], [5.392, 7.408, 11.029], [7.43, 3.791, 12.484], [9.746, 4.379, 5.534], [3.961, 7.389, 8.891], [6.796, 8.162, 7.439], [7.65, 5.815, 6.583], [4.055, 0.388, 8.018], [0.745, 3.134, 7.44], [2.27, 1.888, 9.274], [5.187, 6.709, 21.435], [8.566, 4.261, 19.369], [5.225, 0.729, 17.152], [9.555, 5.733, 13.812], [5.186, 2.825, 22.908], [6.765, 8.522, 18.747], [3.437, 4.121, 22.538], [1.567, 0.481, 17.803], [1.687, 2.826, 22.911], [6.938, 9.372, 22.536], [10.437, 0.342, 21.15], [6.937, 2.871, 20.954], [6.906, 9.796, 17.114], [5.19, 8.077, 22.906], [5.187, 0.018, 22.96], [9.657, 3.635, 14.847], [3.435, 2.87, 20.954], [1.873, 5.786, 17.455], [3.437, 9.372, 22.536], [5.088, 1.797, 19.266], [6.935, 4.121, 22.538], [10.29, 3.282, 18.992], [1.625, 9.564, 19.24], [5.238, 5.276, 15.503], [3.437, 0.343, 21.147], [2.762, 9.483, 17.06], [8.685, 6.708, 21.436], [10.44, 8.122, 20.95], [10.382, 9.998, 17.311], [1.62, 6.986, 19.214], [10.437, 9.369, 22.537], [1.587, 1.809, 19.35], [3.438, 5.594, 21.149], [4.968, 9.588, 18.68], [3.262, 1.577, 17.415], [1.687, 6.707, 21.434], [8.968, 1.667, 19.196], [9.676, 7.969, 14.154], [7.918, 5.844, 14.866], [8.688, 8.076, 22.907], [8.687, 0.018, 22.965], [6.806, 3.158, 18.922], [9.048, 6.841, 19.163], [3.543, 6.903, 17.366], [10.438, 2.869, 20.956], [8.53, 0.425, 17.497], [10.423, 8.353, 18.747], [3.401, 3.049, 18.832], [6.993, 4.53, 17.461], [5.188, 1.458, 21.436], [3.438, 8.121, 20.952], [1.687, 5.267, 22.962], [5.187, 5.267, 22.963], [5.287, 5.713, 17.684], [1.687, 1.458, 21.438], [8.688, 2.827, 22.911], [7.028, 6.928, 17.572], [5.334, 2.34, 15.89], [8.683, 5.267, 22.964], [6.936, 5.594, 21.149], [1.634, 4.306, 18.839], [6.941, 8.122, 20.951], [1.687, 8.076, 22.905], [6.94, 0.346, 21.148], [1.688, 0.017, 22.964], [3.361, 8.378, 18.81], [10.436, 4.121, 22.54], [1.39, 4.574, 15.885], [5.142, 7.077, 19.315], [8.608, 9.395, 18.987], [8.689, 1.459, 21.439], [10.435, 5.594, 21.15], [0.824, 7.952, 15.087], [6.276, 4.542, 13.309], [4.28, 3.661, 15.574], [3.629, 4.321, 17.136], [5.591, 1.195, 14.434], [6.288, 8.132, 12.377], [1.304, 9.846, 14.759], [3.694, 8.681, 10.902], [2.55, 6.831, 13.343], [4.622, 10.35, 15.366], [3.175, 9.453, 15.36], [7.874, 2.428, 13.294], [5.091, 4.333, 19.164], [6.983, 1.711, 17.63], [9.826, 4.773, 17.301], [4.72, 1.612, 12.724], [2.757, 7.897, 14.697], [8.334, 5.595, 18.075]]}, "structure_after_r2SCAN": {"cell_angstrom": [10.5, 10.5, 28.0], "elements": "O O O O O O Si O O O O O Si Si O O Si O O Si O O Si Si O O O Si O Si Si O O O O O Si O O O Si O O Si Si Si O Si Si Si Si Si O O Si Si O O O O O Si O O Si O O O O O O O Hf O Hf Hf O Hf Hf Hf O Hf O O O O O O O Hf Hf O Hf Hf O O O O Hf O O O Hf O O O O Hf O O O O O Hf O O O Hf Hf Hf O Hf O O O Hf Hf O O O O O O O O O O Hf Hf O O O Hf O Al O Al O Li Al O Li Al O Al O O O O O O Al", "tags": "110111010000111101000011111101010110011010100010111110011111100110000001211121212222122121212111212211212112111221112111122221221122122221211122111111111111111111", "positions_angstrom": [[8.667, 4.932, 12.44], [2.098, 1.057, 12.919], [5.738, 10.232, 6.147], [3.393, 5.63, 12.906], [0.017, 2.559, 17.128], [3.921, 0.363, 10.591], [6.43, 6.566, 7.376], [10.112, 7.378, 11.67], [1.25, 0.537, 7.26], [0.655, 1.933, 5.14], [3.642, 8.702, 6.585], [6.142, 5.999, 8.897], [3.09, 2.362, 13.016], [4.941, 6.493, 9.869], [10.047, 1.366, 8.96], [5.221, 9.661, 12.444], [0.728, 7.141, 7.776], [6.436, 1.055, 10.955], [9.621, 7.134, 5.23], [8.644, 1.46, 8.115], [10.139, 5.967, 7.534], [3.02, 0.403, 5.467], [2.962, 4.917, 11.537], [8.904, 2.221, 14.407], [5.871, 7.29, 13.748], [6.769, 3.646, 11.029], [7.916, 8.716, 12.166], [-0.141, 3.945, 16.288], [0.461, 9.756, 5.035], [6.214, 5.89, 14.418], [0.999, 1.764, 8.297], [4.068, 5.236, 10.386], [2.16, 6.698, 7.124], [0.938, 7.434, 9.364], [4.96, 2.468, 9.381], [4.944, 6.432, 6.661], [1.363, 0.512, 5.644], [7.624, 2.41, 8.941], [-0.078, 9.914, 12.445], [7.773, 0.113, 7.888], [3.795, 1.336, 9.282], [8.379, 9.39, 5.718], [3.057, 3.168, 14.374], [7.14, 9.61, 6.775], [4.124, 10.233, 6.525], [3.674, 7.267, 7.296], [8.387, 1.314, 15.577], [10.28, 2.947, 6.125], [1.052, 7.063, 10.934], [9.446, 8.608, 12.571], [0.73, 0.388, 13.478], [6.462, 2.413, 10.045], [1.48, 5.488, 11.065], [0.056, 8.493, 7.181], [9.87, 8.713, 5.728], [5.099, 0.561, 11.732], [10.264, 1.632, 13.774], [2.206, 7.86, 11.785], [2.824, 3.313, 11.726], [0.428, 7.563, 16.77], [0.883, 6.545, 14.011], [9.252, 5.818, 6.178], [8.962, 2.128, 6.663], [5.421, 7.499, 11.0], [7.362, 3.95, 12.495], [9.746, 4.379, 5.534], [3.961, 7.389, 8.891], [6.796, 8.162, 7.439], [7.65, 5.815, 6.583], [4.055, 0.388, 8.018], [0.745, 3.134, 7.44], [2.286, 1.928, 9.24], [4.962, 6.943, 21.49], [8.349, 4.496, 19.438], [5.036, 0.93, 17.234], [9.461, 5.839, 13.957], [4.962, 3.059, 22.963], [6.567, 8.717, 18.796], [3.212, 4.355, 22.593], [1.368, 0.682, 17.87], [1.462, 3.06, 22.965], [6.714, 9.606, 22.591], [10.212, 0.576, 21.205], [6.712, 3.105, 21.009], [6.708, 9.993, 17.169], [4.965, 8.311, 22.961], [4.962, 0.251, 23.015], [9.462, 3.762, 14.909], [3.21, 3.104, 21.008], [1.672, 5.996, 17.489], [3.212, 9.605, 22.591], [4.874, 2.019, 19.313], [6.71, 4.355, 22.593], [10.064, 3.499, 19.058], [1.42, 9.779, 19.306], [5.084, 5.435, 15.511], [3.212, 0.577, 21.201], [2.558, 9.662, 17.122], [8.46, 6.941, 21.491], [10.216, 8.356, 21.004], [10.185, 10.192, 17.375], [1.399, 7.202, 19.243], [10.213, 9.603, 22.592], [1.373, 2.027, 19.402], [3.214, 5.828, 21.204], [4.767, 9.796, 18.742], [3.06, 1.773, 17.478], [1.462, 6.941, 21.489], [8.761, 1.892, 19.248], [9.559, 8.096, 14.141], [7.78, 5.99, 14.931], [8.463, 8.31, 22.962], [8.462, 0.252, 23.02], [6.594, 3.375, 18.978], [8.814, 7.074, 19.195], [3.341, 7.104, 17.414], [10.213, 3.103, 21.011], [8.327, 0.621, 17.554], [10.215, 8.576, 18.806], [3.18, 3.26, 18.876], [6.784, 4.734, 17.519], [4.964, 1.692, 21.49], [3.214, 8.354, 21.006], [1.462, 5.501, 23.016], [4.962, 5.501, 23.018], [5.078, 5.917, 17.721], [1.462, 1.691, 21.492], [8.464, 3.06, 22.966], [6.807, 7.135, 17.604], [5.154, 2.537, 15.961], [8.459, 5.501, 23.019], [6.711, 5.827, 21.203], [1.418, 4.516, 18.865], [6.716, 8.356, 21.005], [1.462, 8.31, 22.96], [6.715, 0.579, 21.203], [1.463, 0.251, 23.018], [3.159, 8.585, 18.867], [10.211, 4.355, 22.595], [1.129, 4.795, 15.897], [4.933, 7.288, 19.358], [8.399, 9.62, 19.049], [8.464, 1.693, 21.494], [10.21, 5.828, 21.205], [0.701, 8.111, 15.083], [6.184, 4.655, 13.33], [4.102, 3.847, 15.614], [3.408, 4.521, 17.145], [5.398, 1.371, 14.537], [6.248, 8.24, 12.371], [1.172, 9.988, 14.789], [3.758, 8.804, 11.08], [2.48, 6.992, 13.383], [4.444, 10.534, 15.445], [3.015, 9.615, 15.438], [7.811, 2.57, 13.259], [4.86, 4.549, 19.193], [6.789, 1.906, 17.706], [9.589, 4.946, 17.343], [4.608, 1.708, 12.784], [2.66, 8.061, 14.741], [8.116, 5.803, 18.126]]}, "run_times": ["melt and quench of 2 cells with the learned potential PET-MAD, 64 runs (162 atoms): 2,732 to 5,122 s each on 4 vCPUs (AMD EPYC, Intel Xeon).", "r²SCAN relaxation, 128 runs (162 atoms): 128 to 1,038 s each on 16 vCPUs (AMD EPYC, Intel Xeon).", "HSE06 single point, 4 runs (162 atoms): 562 to 957 s each on 16 vCPUs (AMD EPYC, Intel Xeon)."]}